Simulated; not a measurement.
{"formula": "PbSe", "space_group": "Fm-3m", "property": "Seebeck coefficient against doping and temperature", "of": {"carriers": "holes"}, "method": {"name": "Boltzmann equation at a constant relaxation time, on r²SCAN's bands with spin–orbit coupling and without rVV10", "program": "The DFT code and BoltzTraP2 26.3.1", "known_error": "In our tests on six undoped semimetals at 300 K, it had the wrong sign in four, and missed the measured coefficients by 9 to 177 μV/K. In our tests on 18 doped crystals with gaps under 1 eV in r²SCAN, it missed 76 measured coefficients by 24 μV/K in the median, and nine in ten by under 100. The valence and conduction bands come so close near the Fermi level that the interpolation may not follow them, which our checks wouldn't show. That can put the mean conductivities about 10% off, the first set's mean coefficients about 10% or 10 μV/K, whichever is more, and the other values perhaps further."}, "notes": ["The undoped values hang on the gap, and the coefficient above all on the assumption that electrons and holes have the same relaxation time.", "Each mass is that of one parabolic band with as many holes and the same conductivity or Seebeck coefficient. Those are of the holes alone, and count the undoped crystal's own among them.", "While one sign of carrier conducts, the coefficient depends on how the relaxation time changes with energy, and not on its length. The second set of values has scattering in proportion to the density of states, which in doped crystals missed measurements by more, nearly always falling short, and sometimes had the wrong sign.", "Doping only moves the Fermi level in the static crystal's bands, which is crude at 10²¹ per cm³. Phonon drag and polarons are left out, and whether the crystal can be so doped or so heated isn't calculated.", "The remaining notes are on the crystal's structure and ground state.", "Without spin–orbit coupling, the gap in r²SCAN+rVV10 of a compound of Pb, Bi or Po can be far wider than the real one, as it is in PbTe and Bi₂Te₃.", "With spin–orbit coupling a gap in r²SCAN+rVV10 is usually too narrow, so it needn't be nearer the real one than the gap without."], "caution": "Some of these results are doubtful; see the notes after them.", "values": {"net_doping_per_cm3": [1e+18, 1e+19, 1e+20, 1e+21], "seebeck_coefficient_microvolt_per_K": {"300 K": [168, 114, 61, 59], "600 K": [28, 174, 139, 97], "900 K": [10, 97, 207, 128]}, "seebeck_coefficient_with_scattering_by_density_of_states_microvolt_per_K": {"300 K": [70, 14, -1, 18], "600 K": [-6, 29, 3, 14], "900 K": [-18, -5, 12, 12]}, "conductivity_over_relaxation_time_1e18_per_ohm_m_s": {"300 K": [0.48, 2.7, 15, 100], "600 K": [1.4, 2.4, 14, 98], "900 K": [3.6, 3.8, 13, 92]}, "undoped_seebeck_coefficient_microvolt_per_K": {"300 K": -6, "600 K": -7, "900 K": -1}, "undoped_seebeck_coefficient_with_scattering_by_density_of_states_microvolt_per_K": {"300 K": -11, "600 K": -14, "900 K": -20}, "undoped_conductivity_over_relaxation_time_1e18_per_ohm_m_s": {"300 K": 0.3, "600 K": 1.4, "900 K": 3.6}, "undoped_carriers_of_each_sign_per_cm3": {"300 K": 3.4e+17, "600 K": 2.9e+18, "900 K": 1.1e+19}, "fermi_level_below_the_valence_band_top_eV": {"300 K": [0.01, 0.09, 0.25, 0.48], "600 K": [-0.02, 0.05, 0.22, 0.46], "900 K": [-0.04, 0.0, 0.16, 0.44]}, "conductivity_mass_in_electron_masses": {"300 K": [0.07, 0.11, 0.19, 0.27], "600 K": [0.12, 0.14, 0.21, 0.29], "900 K": [0.18, 0.19, 0.23, 0.31]}, "seebeck_mass_in_electron_masses": {"300 K": [0.13, 0.2, 0.45, 2.0], "600 K": [0.25, 0.29, 0.59, 1.7], "900 K": [0.51, 0.53, 0.8, 1.6]}, "highest_power_factor_over_relaxation_time_1e10_W_per_m_K2_s": {"300 K": 37, "600 K": 91, "900 K": 150}, "doping_at_that_power_factor_per_cm3": {"300 K": 9e+20, "600 K": 1e+21, "900 K": 1e+21}, "seebeck_coefficient_at_that_power_factor_microvolt_per_K": {"300 K": 63, "600 K": 98, "900 K": 128}, "with_a_coefficient_of_at_least_100_microvolt_per_K": {"highest_power_factor_over_relaxation_time_1e10_W_per_m_K2_s": {"300 K": 3.7, "600 K": 91}, "doping_at_that_power_factor_per_cm3": {"300 K": 2e+19, "600 K": 9e+20}, "seebeck_coefficient_at_that_power_factor_microvolt_per_K": {"300 K": 101, "600 K": 102}}, "gap_of_these_bands_eV": 0.05}, "structure": {"cell": {"a": 6.14}, "sites": [["Pb", "4a", 0, 0, 0], ["Se", "4b", 0.5, 0.5, 0.5]], "relaxed_in": "r²SCAN+rVV10", "starting_structure": "a measured one from the Crystallography Open Database"}, "ground_state": {"method": "r²SCAN+rVV10", "program": "dft", "energy_above_hull_meV_per_atom": 0, "magnetic_order": "none"}, "notes_on_the_results": {"notes": ["The undoped crystal's own electrons and holes change the coefficient by 10 μV/K or more up to 10¹⁸ per cm³ at 300 K, up to 10¹⁹ at 600 K and up to 10²⁰ at 900 K, and the second set's often at heavier doping and lower temperature too. Those values hang on the gap, and on giving electrons and holes the same relaxation time. r²SCAN usually makes a gap too narrow. HSE06 gives these bands a gap of 0.14 eV.", "The bands have a gap of 0.05 eV, against a gap of 0.60 eV without spin–orbit coupling. A narrow gap or an overlap can change much with the method, and these results with it.", "Within 0.3 eV of their top, the valence bands have maxima at L (4 valleys). Valleys with a barrier of under 15 meV between them count as one. Where two bands cross, the interpolation can make the crossing look like a valley.", "The sums count the calculated bands' states within 1.2 eV of the band edges, with BoltzTraP2's limit on the Fermi function's argument (fd._FD_XMAX) set to 60. For the second set, our script finds the mean squared velocity at each energy in bins of 0.005 meV, on up to eight randomly shifted k-meshes.", "BoltzTraP2 interpolated the bands from 139 k-points that symmetry leaves distinct, and misses further points near the edges by about 1 meV. As a check, the sums were repeated with those further points in the interpolation, and on a coarser mesh of the interpolated bands, each time with other random shifts. That changes the given tables of Seebeck coefficients and conductivities by 1% or less, with a coefficient's size taken as at least 86 μV/K and at most 500.", "The highest power factor is sought among the dopings of 10¹⁷ to 10²¹ per cm³ that give the coefficient the carriers' own sign, and leave the Fermi level within 0.5 eV of the gap. At 900 K it is still rising at one of those limits. At 300 and 600 K its coefficient is under 100 μV/K in size, so the carriers' own conduction of heat would leave a poor thermoelectric.", "The remaining notes are on the crystal's structure and ground state.", "An estimate puts this formula's other structure higher. It rests on a stored DFT result in the DFT code's r²SCAN+rVV10."]}, "run_times": {"this_property": ["r²SCAN single point, 2 runs (2 atoms): 1 s (6×6×6 k-mesh) and 2 s (9×9×9 k-mesh) on 4 vCPUs (Intel Xeon).", "r²SCAN single point with band energies, 2 runs (2 atoms, 7×7×7 k-mesh): 2 s (bands at 73 k-points) and 2 s (bands at 3 k-points) on 4 vCPUs (Intel Xeon).", "r²SCAN+SOC single point with band energies, 4 runs (2 atoms, 7×7×7 k-mesh): from 5 s (bands at 8 k-points) to 15 s (bands at 96 k-points) on 4 vCPUs (AMD EPYC), summing to 36 s.", "BoltzTraP2, band interpolation and Boltzmann transport, 3 runs (2 atoms, 2 bands): from 17 s to 26 s (both of those: 139 irreducible k-points) on 4 vCPUs (AMD EPYC), summing to 63 s.", "BoltzTraP2, band interpolation and search for valleys (2 atoms, 2 bands, 139 irreducible k-points): 21 s on 4 vCPUs (AMD EPYC).", "Together these used 8.5 vCPU-minutes."]}}